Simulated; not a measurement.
{"formula": "La2N2Te", "space_group": "C2/c", "property": "dielectric response", "method": {"name": "r²SCAN perturbation theory, at 0 K", "program": "dft", "known_error": "In our tests against measurements, in r²SCAN, electronic permittivities of main-group and closed-shell compounds were typically 4% too high (65 crystals), and static ones from 20 to 40 were 16% off (20, mostly measured at room temperature)."}, "notes": ["In our tests on crystals that have gaps under 1.5 eV and no Pb or Bi, the electronic permittivity was up to 40% off.", "The indices and the reflectance, at normal incidence, hold well below the gap and above the vibrations, and the polarisability is by Clausius and Mossotti's relation. A single permittivity is a mean over directions, and the single index and the reflectance follow from the mean electronic permittivity. The principal indices are listed lowest first, and the birefringence is their spread.", "Tensors have x along a and y in the plane of a and b, and a Born tensor is that of the atom at its site's listed position, with a row for each direction of the field.", "The listed frequencies are harmonic, at Γ and transverse, with each degenerate set given once. Stability away from Γ wasn't calculated.", "The values leave out spin–orbit coupling."], "caution": "Some of these results are doubtful; see the notes after them.", "structure": {"cell": {"a": 14.882, "b": 4.364, "c": 6.896, "beta": 100.18}, "sites": [["La", "8f", 0.1545, 0.2212, 0.1512], ["N", "8f", 0.2258, 0.3705, 0.5306], ["Te", "4e", 0, 0.7254, 0.25]], "relaxed_in": "r²SCAN", "starting_structure": "a calculated one from the Alexandria database"}, "values": {"static_permittivity": 25.0, "electronic_permittivity": 9.34, "ionic_permittivity": 15.7, "refractive_index": 3.06, "principal_refractive_indices": [2.958, 3.094, 3.113], "birefringence": 0.155, "reflectance_below_the_gap": 0.257, "electronic_polarisability_Å3_per_formula_unit": 19.3, "static_permittivity_tensor": [[21.8, 0, -5.9], [0, 28.5, 0], [-5.9, 0, 24.9]], "electronic_permittivity_tensor": [[8.83, 0, -0.24], [0, 9.69, 0], [-0.24, 0, 9.5]], "born_charges_e": [{"site": "La", "mean": 4.16, "tensor": [[3.89, 0.25, -0.11], [0.32, 4.43, -0.32], [-0.14, -0.46, 4.15]]}, {"site": "N", "mean": -2.91, "tensor": [[-2.37, 0.52, 0.3], [0.51, -3.29, -0.1], [0.25, -0.33, -3.08]]}, {"site": "Te", "mean": -2.49, "tensor": [[-3.06, 0, -0.38], [0, -2.28, 0], [-0.21, 0, -2.14]]}], "infrared_active_frequencies_cm-1": [98, 99, 109, 111, 138, 140, 176, 180, 297, 338, 426, 441], "permittivity_that_each_adds": [2.8, 1.96, 0.8, 0.19, 1.41, 0.02, 1.68, 3.1, 2.11, 0.4, 0.65, 0.6], "other_optical_frequencies_cm-1": [76, 79, 97, 105, 113, 123, 136, 173, 185, 320, 335, 390, 405, 1012, 1018], "highest_polar_longitudinal_frequency_cm-1": 494}, "ground_state": {"method": "r²SCAN", "program": "dft", "energy_above_hull_meV_per_atom": 32, "magnetic_order": "none"}, "notes_on_the_results": {"notes": ["The k-mesh may be coarse for the vibrations. It wasn't refined further, since a small error in their forces would change the static permittivity by under 4%.", "The least direct gap is only 1.02 eV in r²SCAN, whose gaps are usually too narrow, so the electronic permittivity and the figures that grow with it may be too large. In our tests r²SCAN's ε∞ was 7% above measurement in GaAs, but 29% in Cu₂O, whose band edge has d states.", "Of the 15.7 that the ions add to the mean permittivity, 3.10 comes from the vibration at 180 cm⁻¹ (kinetic energy 90% N and 10% La), 2.80 from that at 98 cm⁻¹ (56% Te and 42% La) and 2.11 from that at 297 cm⁻¹ (92% N). The polar vibrations' mean frequency, weighted by what each adds and taken over inverse squares, is 137 cm⁻¹.", "The lowest optical vibration's kinetic energy is 77% La and 23% Te, and the highest one's 100% N.", "The structure's symmetry forbids piezoelectricity.", "The remaining notes are on the crystal's structure and ground state.", "Without spin–orbit coupling, a narrow gap in r²SCAN of a compound of Sb, Te, Hg or Tl can be too wide as well as too narrow."]}, "run_times": {"this_property": ["r²SCAN DFPT Γ-point phonons, permittivity and Born charges with their ground state (10 atoms, 120 k-points, further k-points of its own for the field's response): 90 s on 16 vCPUs (Intel Xeon)."]}}